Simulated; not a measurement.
{"fragment": "CH3CHC(O)CCHC", "formula": "C6H5O", "face": "Mo(110)", "about": "Part of a network of reactions for the thermal atomic layer deposition of Mo on itself. The slab was cut from the crystal at rev-vdW-DF2's lattice (a = 3.149 Å), and is 6.7 Å thick, with its lowest 50% of atoms held. In rev-vdW-DF2's tests of this slab with Cl, CO and an adatom, a finer k-mesh than the energies' moved an energy of adsorption by up to 0.03 eV (1.5%), a wider cell (where the site was the same) by 0.02 eV (0.8%), and more held layers by 0.02 eV (0.9%), where the percentages are of those energies' mean size. ", "method": "Plane-wave PAW DFT. rev-vdW-DF2 made the structures and vibrations, from starts that learned potentials proposed, and r²SCAN+rVV10, optB88-vdW and RPBE are single points on those structures. optB88-vdW is close kin to rev-vdW-DF2, so their agreement shows little, and RPBE has no dispersion, so it binds large fragments too weakly. A star marks what is adsorbed. Each fragment is alone in its cell on a clean face, where a film that grows is crowded and rough. Energies are electronic, with no zero-point energy unless they say so. The slab is Mo64, with its lowest 32 atoms held, in a cell of 1.12 nm² by 25 Å, with a dipole correction. Its k-mesh is 2×2 shifted for structures and 3×3 for energies, which are extrapolated from a Gaussian smearing of 0.2 eV. Each energy had a search for lower electronic states. rev-vdW-DF2's also tested for a magnet, and the other methods have spin only where it found one. Free molecules and solids were relaxed in rev-vdW-DF2 too, in cells and meshes of their own, and each method has one cutoff for them and the slab. Atoms count as bonded within 1.22 times the sum of their covalent radii plus 0.1 Å, and hollows of different stacking aren't told apart. Wavenumbers are with the slab held still, so by the reduced mass the stretch of a bond to one of its atoms is too low, by up to about half where that atom is much the lighter.", "search": "The learned potential PET-MAD relaxed 112 starts, which were made by docking it at random sites. It then tried 96 changes to the lowest. Another learned potential relaxed 144 more starts. DFT relaxed 5 of the proposed structures.", "known_errors": ["Against 9 binding energies of H, O and small molecules on Ru, Rh and Ir, derived from measurements, the mean absolute error was 0.33 eV (29% of the mean size) in rev-vdW-DF2, 0.49 (43%) in r²SCAN+rVV10, 0.33 (29%) in optB88-vdW and 0.29 (25%) in RPBE. In rev-vdW-DF2, all of them were too strong. RPBE's error is mostly that of NH₃ and two alkanes, which it binds too weakly or not at all. In rev-vdW-DF2, 7 differences between them of over 0.2 eV (0.61 on average) were 25% off, and 100% had the right sign. So rev-vdW-DF2 missed our pass mark (0.2 eV and 25%, with differences under 50% off and 85% right in sign). Trends between faces are barely tested. No measured case had a halogen, a precursor or a large ligand, or was on Mo or a compound.", "A random 75 early fragments were searched again, about three times as hard and from another seed. In rev-vdW-DF2 that found a state over 0.1 eV lower (3% of a mean formation energy) in 6 of them, by at most 0.8 eV. The larger ones among them had had about 50 to 65 starts on PET-MAD, where later ones have 112."], "first_starts_that_became_something_else_on_PET-MAD": {"CH3CHCCCHC* + O*": 1, "cyclo[C(O)CCHCCH(CH3)]*": 1}, "formation_energy_eV": {"reaction": "6 CH4(g) + H2O(g) → CH3CHC(O)CCHC* + 10.5 H2(g)", "rev-vdW-DF2": 4.35, "r²SCAN+rVV10": 4.97, "optB88-vdW": 4.36, "RPBE": 6.78, "range": "2.43 eV, 48% of their mean size (0.62 eV without RPBE)", "signs": "agree"}, "in_rev-vdW-DF2": {"bonded": "C to 3 Mo; C to 1 Mo (×3); C to 2 Mo; O to 2 Mo", "bonds_to_the_slab_Å": {"C1–Mo(s)": [2.07, 2.13, 2.16], "C2–Mo(s)": [2.29], "C4–Mo(s)": [2.19, 2.33], "C5–Mo(s)": [2.19], "O6–Mo(s)": [2.14, 2.24], "C7–Mo(s)": [2.45]}, "own_bonds_Å": {"C1–C2": 1.43, "C2–C4": 1.44, "C4–C5": 1.46, "C5–O6": 1.38, "C5–C7": 1.43, "C7–C9": 1.51}, "bader_charge_e": -2.12, "bader_charges_e": {"C1": -0.83, "C2": -0.11, "C4": -0.43, "C5": 0.39, "O6": -1.09, "C7": -0.16, "C9": 0.04}, "work_function_eV": {"clean": 4.84, "with_it": 4.47}, "d_band_centre_of_the_bonded_atoms_when_clean_eV": -0.21, "largest_move_of_a_slab_atom_Å": 0.14, "wavenumbers_cm-1": "97 117 159 193 231 267 283 323 369 383 411 485 496 546 650 664 818 832 837 965 1008 1065 1103 1136 1214 1215 1276 1353 1387 1415 1438 2906 2964 2972 2998 3013", "poses_and_their_eV_above_it_on_the_structures_mesh": [["C to 3 Mo; C to 1 Mo (×3); C to 2 Mo; O to 2 Mo", 0.0], ["C to 3 Mo (×2); C to 2 Mo; C to 1 Mo (×2); O to 2 Mo", 0.12], ["C to 4 Mo; C to 2 Mo (×3); C to 3 Mo; O to 1 Mo", 0.13], ["C to 3 Mo (×2); C to 1 Mo (×2); C to 2 Mo; O to 2 Mo", 0.23], ["C to 3 Mo; C to 2 Mo (×2); C to 1 Mo (×2); O to 2 Mo", 0.24]], "structure_Å": "C1 0.00 0.00 1.35; C2 -0.12 1.17 2.17; H3 0.54 1.34 3.03; C4 -1.03 2.18 1.70; C5 -0.88 3.58 2.12; O6 -1.90 4.44 1.78; C7 0.36 4.21 2.44; H8 1.18 3.52 2.65; C9 0.42 5.52 3.18; H10 1.35 6.06 2.98; H11 0.37 5.34 4.27; H12 -0.43 6.18 2.93; Mo(s) 0.47 1.62 0.01; Mo(s) 1.42 -0.96 0.08; Mo(s) -1.37 -0.87 0.07; Mo(s) -2.37 1.71 0.05; Mo(s) -0.40 4.32 0.11; Mo(s) -3.24 4.30 0.12"}, "run_times": ["a search for a fragment's poses with the learned potential PET-MAD (76 atoms): 364 s on 16 vCPUs (AMD EPYC).", "relaxations with a learned potential, and not DFT (76 atoms): 27 s on one shared H100.", "rev-vdW-DF2 relaxation of a slab, 6 runs (64 to 76 atoms): 29 to 121 s each on 16 vCPUs (AMD EPYC).", "rev-vdW-DF2 single point on a slab, with a search for lower electronic states, 3 runs (64 to 76 atoms): 20 to 385 s each on 16 vCPUs (AMD EPYC).", "r²SCAN+rVV10 single point on a slab, with a search for lower electronic states, 2 runs (64 to 76 atoms): 166 to 195 s each on 16 vCPUs (AMD EPYC).", "optB88-vdW single point on a slab, with a search for lower electronic states, 2 runs (64 to 76 atoms): 41 to 71 s each on 16 vCPUs (AMD EPYC).", "RPBE single point on a slab, with a search for lower electronic states, 2 runs (64 to 76 atoms): 45 to 61 s each on 16 vCPUs (AMD EPYC).", "rev-vdW-DF2 force constants of an adsorbate by finite differences in the DFT code, 2 runs (76 atoms): 631 to 637 s each on 16 vCPUs (AMD EPYC)."]}